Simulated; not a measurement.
{"formula": "Bi2ZnPdO6", "space_group": "R3", "property": "electric field gradients and quadrupole couplings", "method": {"name": "r²SCAN", "program": "dft", "known_error": "In our tests on 74 crystals, 83 quadrupole couplings of various elements lay typically 10% from the measured ones, and within 25% four times in five, though small ones can be far off."}, "notes": ["The gradients are for atoms at rest. Vzz is the tensor's principal value of largest size. A coupling is the size of eQVzz/h, for the isotope's tabulated quadrupole moment Q (Stone, IAEA, INDC(NDS)-0833, 2021, and for Bi arXiv:2503.19488). A site's number counts its element's sites in the structure's order. The gradients are calculated with harder PAW data than usual, which can change the gradients at elements other than Bi by about a tenth.", "Spin–orbit coupling is left out, which can move the gradients at and beside Bi. In our tests it moved some heavy elements' by next to nothing, and Bi's in Bi₂Se₃ by over half.", "The remaining notes are on the crystal's structure and ground state.", "The gap of an oxide of Zn, Cd, In or tetravalent Sn in r²SCAN is often half the real one."], "values": {"sites": {"Bi1": {"Vzz_1e21_V_per_m2": -23.8, "asymmetry": 0.0, "Vzz_axis": "along c", "isotope": "209Bi", "quadrupole_coupling_size_MHz": 242, "highest_NQR_line_MHz": 40.4}, "Bi2": {"Vzz_1e21_V_per_m2": -19.3, "asymmetry": 0.0, "Vzz_axis": "along c", "isotope": "209Bi", "quadrupole_coupling_size_MHz": 197, "highest_NQR_line_MHz": 32.8}, "Zn": {"Vzz_1e21_V_per_m2": 2.31, "asymmetry": 0.0, "isotope": "67Zn", "quadrupole_coupling_size_MHz": 6.82, "highest_NQR_line_MHz": 2.05}, "Pd": {"Vzz_1e21_V_per_m2": null}, "O1": {"Vzz_1e21_V_per_m2": 9.13, "asymmetry": 0.5, "isotope": "17O", "quadrupole_coupling_size_MHz": 5.65, "highest_NQR_line_MHz": 1.62}, "O2": {"Vzz_1e21_V_per_m2": 9.54, "asymmetry": 0.49, "isotope": "17O", "quadrupole_coupling_size_MHz": 5.9, "highest_NQR_line_MHz": 1.7}}}, "structure": {"cell": {"a": 5.636, "c": 13.799}, "sites": [["Bi", "3a", 0, 0, 0], ["Bi", "3a", 0, 0, 0.4944], ["Zn", "3a", 0, 0, 0.226], ["Pd", "3a", 0, 0, 0.7133], ["O", "9b", 0.0989, 0.3493, 0.7865], ["O", "9b", 0.103, 0.7406, 0.2877]], "relaxed_in": "r²SCAN", "starting_structure": "a calculated one from the Alexandria database"}, "ground_state": {"method": "r²SCAN", "program": "dft", "energy_above_hull_meV_per_atom": 40, "magnetic_order": "none"}, "notes_on_the_results": {"notes": ["In 10²¹ V/m², Vzz comes out as −0.2 (asymmetry 0.00) at Pd. That isn't given as a value, since it's what is left of large parts that cancel, on which our codes have disagreed.", "By Löwdin's projections, Bi1's p orbital along the axis of Vzz holds 0.60 electrons, and the two across it 0.53 each on average; Bi2's p orbital along the axis of Vzz holds 0.59 electrons, and the two across it 0.53 each on average. These counts move charge from anions to cations, so they compare only between sites with like neighbours, and to about 0.03 electron. In our tests an imbalance of under 0.2 electron followed the gradient poorly."]}, "run_times": {"this_property": ["r²SCAN single point with electric field gradients (10 atoms, 7×7×7 k-mesh, 800 eV cutoff): 30 s on 4 vCPUs (AMD EPYC).", "r²SCAN single point (10 atoms, 7×7×7 k-mesh): 17 s on 4 vCPUs (AMD EPYC).", "Together these used 3.1 vCPU-minutes."]}}